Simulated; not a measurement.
{"material": "amorphous Ti₀.₉Nd₀.₁O₁.₉₅ on InGaAs₂", "family": "amorphous insulators on silicon, germanium and other cubic channels", "design": {"channel": "InGaAs2", "host": "Ti", "guest": "Nd", "share": 0.1, "nitrogen": 0}, "what": "band alignment of amorphous Ti₀.₉Nd₀.₁O₁.₉₅ and InGaAs₂(001), as the mean of 10 stacks", "method": "A stack is periodic, with two abrupt interfaces on InGaAs₂(001), and has no native oxide, interlayer or hydrogen. No fixed charge is added. Both of the channel's faces end in Ga and In. The insulator has just enough extra anions to take the electrons of the faces' cut bonds. The channel is an unstrained, ordered cell of eight atoms, and not a random alloy. The insulator was melted and quenched between the faces by the learned potential PET-MAD, with every mass set to 25 u, under restraints that keep the channel whole, its back bonds free of anions, the anions apart and the film unpolarised. Then r²SCAN relaxed it for up to about eight steps at one k-point, with the channel's inner planes held, and lined up the two sides by the potentials at their atoms. The insulator's edges are medians over 6 cells of the glass alone, which PET-MAD quenched and r²SCAN relaxed. They are from PBE0 with 1/ε∞ of exact exchange, in one snapshot of PET-MAD's zero-point and 300 K vibrations. The channel's edges are HSE06's at r²SCAN's lattice, with the valence edge raised as spin–orbit coupling raises r²SCAN's. The code is our DFT code, but for the channel's lattice and spin–orbit shift and the glass's ε∞, which are VASP's. VASP is version 6.6.1, in our patched build r9 for the channel, and our patched build r10 for the permittivity. Stacks and cells of the glass are tested by their structures, with limits of our own, and those that fail are left out of the means. A stack fails if no chain of bonds leads through its insulator, if it holds a molecule of N₂, or if it partly crystallised. A cell of the glass fails for either of the last two reasons, and also counts as partly crystallised if neighbouring cations' bond-order vectors q₆ overlap by over 0.5 on average. One with a bond between two anions is also run in r²SCAN on 2×2×2 k-points, and fails unless it has a gap of at least 0.5 eV there. Any that fail several tests are counted under only one. The method's own check against measurements was made without these tests. In 2 of the 6 cells of the glass that count, the conduction edge passes over a different number of empty levels in the snapshot than at rest, so its shift with the vibrations is partly a change of level. PET-MAD gives forces in two ways, as the gradient of its energy and by a quicker direct prediction, which needn't agree with it. The glass alone was quenched with the gradient. The stacks, and the glasses in the method's own check against measurements, were quenched with the direct forces. On average, the middles of the stacks' films are 89% as dense as the glass. The optical permittivity is from r²SCAN in VASP.", "check_against_measurements": {"summary": "This method failed its check, against internal photoemission from one group on 12 channels and photoemission from seven groups on silicon. Between channels, a change in the insulator's conduction edge over the channel's valence edge was 0.68 eV off (root mean square), where 0.5 was allowed and predicting no change gives 0.70. A change of insulator was 0.69 eV off for electrons, against 0.64, and 0.87 for holes, against 0.92. Without silica, both were about twice as far off as predicting no change. Against internal photoemission, the conduction edges of insulators other than silica lay 0.5 eV too low on silicon, on average, and 0.5 eV too high on germanium. Barriers for holes were 0.7 eV too high on average, and Al₂O₃'s and HfO₂'s on silicon 0.9 to 2.3 eV too high. Nine of the alloy channels weren't compared, SiGe among them. The channel's gap, which the barrier for electrons subtracts, is unchecked, as are the density, the permittivity and the bonds.", "properties": {}}, "known_limit": "Where our DFT code holds a lanthanide's 4f shell in the core, it uses pslibrary's PAW files with an added f projector. That projector was set by agreement with VASP, so a repeat in VASP isn't wholly independent.", "caveats": ["The potential feels no long-range field, and it sets where the ions near the interface end up, and so the interface's dipole. Melting eight pairs again in r²SCAN moved their mean barriers by up to 0.7 eV, and the standard errors leave that out.", "A stack has a gap if r²SCAN gives it over 0.3 eV at its one k-point. The others are averaged in, and the mean is unsound if they are the majority.", "The learned potential treated Nd as La. DFT has Nd with its 4f shell in the core, so the edges leave out any 4f levels.", "By our own rule, a cell is partly crystallised if its cations' strongest Bragg peak is over half a perfect crystal's. Glassy ones have 0.15 to 0.4 of it, and some lie between.", "The hybrid's gaps of these glasses can miss those of real films by about 2 eV either way. Silica's is 9.9 eV against a measured 8.9 (Afanas'ev and Stesmans, 2000)."], "percent_of_stacks_with_a_gap": 100.0, "channel_gap_ev": 0.52, "values": {"electron_barrier_ev": 1.539, "hole_barrier_ev": 2.711, "insulator_gap_ev": 4.771, "density_g_cm3": 3.728, "optical_permittivity": 4.543}, "standard_errors_of_sampling": {"electron_barrier_ev": 0.09, "hole_barrier_ev": 0.074, "insulator_gap_ev": 0.099, "density_g_cm3": 0.026, "optical_permittivity": 0.055}, "standard_deviation_between_stacks_ev": 0.178, "with_the_glass_edges_from": {"r2scan": {"electron_barrier_ev": 0.86, "hole_barrier_ev": 2.014}, "hse06": {"electron_barrier_ev": 1.396, "hole_barrier_ev": 2.651}, "dielectric_dependent_pbe0_at_rest": {"electron_barrier_ev": 1.653, "hole_barrier_ev": 2.87}}, "tests_of_the_structures": {"stacks": {"calculated": 10, "passed": 10}, "cells_of_the_glass": {"calculated": 6, "passed": 6}}, "definitions": "The barrier for holes is the channel's valence edge less the insulator's, and that for electrons is the insulator's conduction edge less the channel's. By our own rule, the glass's valence edge passes over one filled level for every 20 anions, which in oxides usually puts it 0.2 to 0.7 eV under the highest, and with nitrogen can put it further. Its conduction edge passes over up to as many empty levels that are spread over fewer than ten atoms.", "run_times": ["r²SCAN and HSE06 on the channel's crystal in our DFT code (8 atoms): 279 s on 16 vCPUs (AMD EPYC).", "melt and quench of the insulator on the channel with PET-MAD, 10 runs (230 atoms): 731 to 1,534 s each on 16 vCPUs (AMD EPYC, Intel Xeon).", "r²SCAN relaxation of the stack in our DFT code, 10 runs (230 atoms): 352 to 694 s each on 16 vCPUs (Intel Xeon).", "melt, quench and vibrations of the glass with PET-MAD, on its energy's gradient, 6 runs (103 atoms): 3,393 to 3,507 s each on 4 vCPUs (AMD EPYC).", "r²SCAN relaxation of the glass in our DFT code, 6 runs (103 atoms): 175 to 406 s each on 16 vCPUs (AMD EPYC, Intel Xeon).", "levels of the glass in our DFT code, once with HSE06 and twice with dielectric-dependent PBE0, 6 runs (103 atoms): 270 to 417 s each on 16 vCPUs (AMD EPYC)."]}